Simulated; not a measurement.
{"formula": "ZnGa2S4", "space_group": "I-4", "property": "relaxed structure and ground state", "method": {"name": "PBEsol", "program": "dft", "in_general": "The crystal is relaxed with density functional theory in a plane-wave PAW code, using PBEsol, a GGA functional, with spin. DFT starts from a learned potential's guess (PET-MAD or PET-OMat) where that lies near the starting structure, and from the starting structure too where the guess goes far. A few collinear magnetic orders are tried wherever a moment survives, and the relaxation keeps the starting symmetry unless such an order lowers it. All this is at 0 K, for perfectly ordered crystals, without zero-point energy, spin–orbit coupling, a Hubbard U or long-range dispersion forces."}, "structure": {"cell": {"a": 5.258, "c": 10.336}, "sites": [["Zn", "2a", 0, 0, 0], ["Ga", "2b", 0, 0, 0.5], ["Ga", "2c", 0, 0.5, 0.25], ["S", "8g", 0.2369, 0.2565, 0.6319]], "relaxed_in": "PBEsol", "starting_structure": "a calculated one from the Materials Project", "before_relaxation": {"space_group": "I-4", "cell": {"a": 5.309, "c": 10.415}, "sites": [["Zn", "2a", 0, 0, 0], ["Ga", "2b", 0, 0, 0.5], ["Ga", "2c", 0, 0.5, 0.25], ["S", "8g", 0.2409, 0.2506, 0.6301]]}}, "values": {"volume_Å3_per_atom": 20.41, "density_g_per_cm3": 3.87, "formation_energy_eV_per_atom": -0.752, "band_gap_eV": 2.32, "least_direct_gap_eV": 2.32, "magnetic_order": "none"}, "notes_on_the_results": {"notes": ["Relaxed ZnGa₂S₄: space group I-4, 7 atoms in the primitive cell, 20.41 Å³ per atom, 3.87 g/cm³", "Neighbours: Zn has 4 S at 2.33 Å [ZnS₄ tetrahedron]. Ga1 has 4 S at 2.29 Å [GaS₄ tetrahedron]. Ga2 has 4 S at 2.29 Å [GaS₄ tetrahedron, angles 107 to 115°]. S has 2 Ga at 2.29 Å and 1 Zn at 2.33 Å. The shortest Zn–Ga distance is 3.69 Å and Ga–Ga 3.69 Å.", "Formation energy: −0.752 eV per atom, from hcp Zn (space group P6_3/mmc), α-Ga (space group Cmce) and orthorhombic S₈ (space group Fddd).", "Magnetism: no moments survive from a start with parallel spins.", "Band gap (PBEsol): 2.32 eV, direct, at Γ."]}, "run_times": {"this_calculation": ["PBEsol single point, 2 runs (7 atoms): 4 s (75 k-points, spin-polarised) and 5 s (245 k-points) on 4 vCPUs (AMD EPYC).", "PBEsol relaxation (7 atoms, 75 k-points, 5 steps): 4 s on 4 vCPUs (AMD EPYC).", "PBEsol single point with band energies, 2 runs (7 atoms, 75 k-points): 4 s (bands at 28 k-points) and 7 s (bands at 80 k-points) on 4 vCPUs (AMD EPYC).", "Together these used 96 vCPU-seconds."]}}